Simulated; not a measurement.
{"formula": "RbYScBr6", "space_group": "P-31c", "property": "band gap", "method": {"name": "HSE06, without phonons or spin–orbit coupling", "program": "dft", "known_error": "We have no test on such magnets, and in our tests on 44 magnetic insulators of 3d metals HSE06 missed the measured gap by 0.7 eV on average."}, "notes": ["The least direct gap is taken within one spin.", "HSE06's band edges were sought on its k-mesh, at points where the ground state's bands lie at or near their edges, and where its own levels pointed to a narrower gap. So a place that symmetry doesn't fix is usually taken from those bands, and is only rough.", "Coordinates of k are in the reciprocal axes of the conventional cell.", "The remaining notes are on the crystal's structure and ground state.", "r²SCAN+rVV10 can choose the wrong magnetic order, or give one to a crystal that really has none."], "caution": "The crystal's structure or ground state is in some doubt; see the notes after the results.", "structure": {"cell": {"a": 7.115, "c": 14.871}, "sites": [["Rb", "2b", 0, 0, 0], ["Y", "2c", "1/3", "2/3", 0.25], ["Sc", "2d", "2/3", "1/3", 0.25], ["Br", "12i", 0.0055, 0.3719, 0.6413]], "relaxed_in": "r²SCAN+rVV10", "starting_structure": "a calculated one from the Alexandria database"}, "values": {"band_gap_eV": 1.45, "gap_type": "indirect", "valence_top_at": "Γ", "conduction_bottom_at": "near k = (0.63, −0.31, 0.21)", "least_direct_gap_eV": 1.54, "least_direct_gap_at": "M", "sizes_of_the_largest_moments_within_atomic_spheres_μB": {"Sc": 0.69}}, "ground_state": {"method": "r²SCAN+rVV10", "program": "dft", "energy_above_hull_meV_per_atom": 59, "band_gap_eV": 0.35, "magnetic_order": "ferromagnetic", "kind_of_order_is_decided_in_this_method": false}, "notes_on_the_results": {"notes": ["Both edges belong to the majority spin.", "The remaining notes are on the crystal's structure and ground state.", "The magnetic order is undecided, since the lowest states are too close to rank with confidence. The spins lie 7.1 Å or more apart and hardly couple, so they would be paramagnetic at all but the lowest temperatures."]}, "run_times": {"this_property": ["HSE06 single point with band energies (18 atoms, 12 k-points, bands at 4 k-points, spin-polarised): 2.8 min on 16 vCPUs (AMD EPYC)."]}}